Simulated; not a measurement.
{"formula": "LiBaMoN3", "space_group": "Cmcm", "property": "relaxed structure and formation energy", "method": {"name": "r²SCAN", "program": "dft", "known_error": "On compounds other than oxides and halides in our tests, it missed measured formation enthalpies by 0.06 eV per atom and volumes by 1.6% on average. Its competing phases and elements may have used any of our builds. Put on one zero, their energies agreed within 0.13 meV per atom in nine of ten, but about one magnetic run in fifty ended in another state."}, "notes": ["A learned potential took the relaxation's first steps, and DFT finished it. No distortion of lower symmetry was looked for, except any that an order of spins or orbitals brings, so the crystal may be unstable against one.", "The hull is built from a list of measured and predicted phases of these elements, in the same method. Most of those were relaxed by a learned potential and then loosely by DFT, which in a few left the potential's cell as it was.", "In our tests the cohesive energies of 22 transition metals missed by 0.4 eV per atom on average, and a compound carries its elements' errors in proportion.", "A label such as N1 counts that element's sites, in the structure's order.", "The formation energy is relative to bcc Li, bcc Ba, bcc Mo and N₂ molecules.", "Our list of phases has no other structure of this formula, so none was compared."], "structure": {"cell": {"a": 5.762, "b": 10.444, "c": 5.557}, "sites": [["Li", "4c", 0, 0.0674, 0.25], ["Ba", "4c", 0, 0.7751, 0.25], ["Mo", "4c", 0, 0.447, 0.25], ["N", "4c", 0, 0.275, 0.25], ["N", "8e", 0.2693, 0, 0]], "relaxed_in": "r²SCAN", "before_relaxation": {"source": "a calculated one from the Alexandria database", "space_group": "Cmcm", "cell": {"a": 5.812, "b": 10.579, "c": 5.596}, "sites": [["Li", "4c", 0, 0.068, 0.25], ["Ba", "4c", 0, 0.7757, 0.25], ["Mo", "4c", 0, 0.4471, 0.25], ["N", "4c", 0, 0.2749, 0.25], ["N", "8e", 0.2681, 0, 0]]}}, "values": {"formation_energy_eV_per_atom": -0.878, "energy_above_hull_meV_per_atom": 29, "cohesive_energy_eV_per_atom": 4.81, "band_gap_eV": 0.83, "gap_is_direct": false, "least_direct_gap_eV": 1.08, "density_g_per_cm3": 5.61, "volume_Å3_per_atom": 13.93, "magnetic_order": "none", "dimensions_of_bonding": 3, "is_polar": false, "nearest_neighbours_Å": {"Mo–N": 1.8, "Li–N": 2.17, "Ba–N": 2.83}, "neighbours": {"Li": "5 N (1 at 2.17 and 4 at 2.20 Å) [LiN₅ square pyramid]", "Ba": "12 N at 2.83 to 3.46 Å, 3 Li (1 at 3.05 and 2 at 3.23 Å) and 3 Mo (2 at 3.39 and 1 at 3.43 Å) [distorted BaN₁₂ cuboctahedron]", "Mo": "5 N (1 at 1.80 and 4 at 2.00 Å) and 2 Mo at 2.99 Å [MoN₅ square pyramid]", "N1": "1 Mo at 1.80 Å, 1 Li at 2.17 Å and 4 Ba (2 at 2.83 and 2 at 2.88 Å)", "N2": "2 Mo at 2.00 Å, 2 Li at 2.20 Å and 4 Ba (2 at 3.14 and 2 at 3.46 Å)"}, "shortest_distances_of_other_pairs_Å": {"Li–Li": 3.11, "Li–Mo": 3.14}, "lowest_mixture_of_other_formulas": [{"formula": "LiBa4Mo2N7", "space_group": "P2/c", "share_of_atoms": 0.583, "formation_energy_eV_per_atom": -1.036, "structure_is_from": "the Materials Project"}, {"formula": "LiMo2N3", "space_group": "P6_3/mcm", "share_of_atoms": 0.204, "formation_energy_eV_per_atom": -0.772, "structure_is_from": "our own calculations"}, {"formula": "Li6MoN4", "space_group": "P4_2/nmc", "share_of_atoms": 0.167, "formation_energy_eV_per_atom": -0.863, "structure_is_from": "the Materials Project"}, {"formula": "N2", "space_group": "Pa-3", "share_of_atoms": 0.045, "formation_energy_eV_per_atom": -0.016, "structure_is_from": "the Materials Project"}], "energy_above_that_mixture_meV_per_atom": 29}, "notes_on_the_results": {"notes": ["Through its 5 N, Li shares faces with 5 Ba, edges with 2 Li and 2 Mo, and corners with 4 Ba and 5 Mo. Through its 12 N, Ba shares faces with 5 Li, 4 Ba and 5 Mo, edges with 8 Ba, and corners with 4 Li, 4 Ba and 4 Mo. Through its 5 N, Mo shares faces with 5 Ba, edges with 2 Li and 2 Mo, and corners with 5 Li and 4 Ba.", "No moments survive from a start with parallel spins.", "The band gap is indirect, from the zone-boundary point k = (0, 1, 0) to Γ. The least direct gap lies at the zone-boundary point k = (0, 1, 0). Here k is in the reciprocal axes of the conventional cell.", "At its size, the gap in r²SCAN is typically 20 to 40% too narrow, by our tests, and can be under half the real one."]}, "run_times": {"relaxation_and_ground_state": ["The learned potential PET-MAD, first guess at the structure, which DFT may not use (12 atoms): 14 s on 4 vCPUs (Intel Xeon).", "r²SCAN single point, 3 runs (12 atoms): from 8 s (72 k-points, spin-polarised) to 11 s (240 k-points) on 4 vCPUs (Intel Xeon), summing to 30 s.", "r²SCAN relaxation (12 atoms, 120 k-points, 7 steps): 6 s on 16 vCPUs (Intel Xeon).", "r²SCAN single point with band energies (12 atoms, 128 k-points, bands at 136 k-points): 7 s on 16 vCPUs (Intel Xeon).", "r²SCAN single point with band energies (12 atoms, 128 k-points, bands at 15 k-points): 7 s on 4 vCPUs (Intel Xeon).", "Together these used 6.9 vCPU-minutes."]}}